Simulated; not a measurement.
{"formula": "TiMn2Ga5", "space_group": "I4/mmm", "property": "relaxed structure and formation energy", "method": {"name": "r²SCAN", "program": "dft", "known_error": "On magnetic metals in our tests, it missed measured formation enthalpies by 0.08 eV per atom and volumes by 2% on average. Its competing phases and elements may have used any of our builds. Put on one zero, their energies agreed within 0.13 meV per atom in nine of ten, but about one magnetic run in fifty ended in another state."}, "notes": ["A learned potential took the relaxation's first steps, and DFT finished it. No distortion of lower symmetry was looked for, except any that an order of spins or orbitals brings, so the crystal may be unstable against one.", "The hull is built from a list of measured and predicted phases of these elements, in the same method. Most of those were relaxed by a learned potential and then loosely by DFT, which in a few left the potential's cell as it was.", "In our tests the cohesive energies of 22 transition metals missed by 0.4 eV per atom on average, and a compound carries its elements' errors in proportion.", "The states at the Fermi level are averaged over about 0.1 eV.", "A label such as Ga1 counts that element's sites, in the structure's order.", "The formation energy is relative to ω-Ti (lower in r²SCAN than its usual form), antiferromagnetic δ-Mn (lower in r²SCAN than its usual form) and α-Ga.", "Our list of phases has no other structure of this formula, so none was compared.", "r²SCAN can give a metal moments that are too large, or that the real one lacks, and can choose the wrong order."], "values": {"formation_energy_eV_per_atom": -0.307, "energy_above_hull_meV_per_atom": 10, "cohesive_energy_eV_per_atom": 3.47, "band_gap_eV": 0.0, "states_at_fermi_level_per_eV_per_atom": 0.31, "unenhanced_sommerfeld_coefficient_mJ_per_K2_per_mol_of_atoms": 0.74, "density_g_per_cm3": 7.24, "volume_Å3_per_atom": 14.51, "magnetic_order": "ferromagnetic", "kind_of_order_is_decided_in_this_method": true, "net_moment_μB_per_formula_unit": 5.9, "dimensions_of_bonding": 3, "is_polar": false, "nearest_neighbours_Å": {"Mn–Ga": 2.58, "Ti–Ga": 2.74}, "neighbours": {"Ti": "12 Ga (4 at 2.74 and 8 at 2.83 Å) [cuboctahedron]", "Mn": "8 Ga (4 at 2.58 and 4 at 2.73 Å) and 4 Mn at 2.74 Å [cuboctahedron]", "Ga1": "4 Ti at 2.74 Å and 8 Ga at 2.83 Å [cuboctahedron]", "Ga2": "4 Mn (2 at 2.58 and 2 at 2.73 Å), 6 Ga (4 at 2.74 and 2 at 2.83 Å) and 2 Ti at 2.83 Å [cuboctahedron]"}, "shortest_distances_of_other_pairs_Å": {"Ti–Mn": 3.77, "Ti–Ti": 3.87}, "lowest_mixture_of_other_formulas": [{"formula": "MnGa", "space_group": "P4/mmm", "share_of_atoms": 0.5, "formation_energy_eV_per_atom": -0.236, "structure_is_from": "the Materials Project"}, {"formula": "TiGa3", "space_group": "I4/mmm", "share_of_atoms": 0.5, "formation_energy_eV_per_atom": -0.397, "structure_is_from": "the Materials Project"}], "energy_above_that_mixture_meV_per_atom": 10}, "structure": {"cell": {"a": 3.869, "c": 15.512}, "sites": [["Ti", "2a", 0, 0, 0], ["Mn", "4e", 0, 0, 0.2428], ["Ga", "2b", 0, 0, 0.5], ["Ga", "8g", 0, 0.5, 0.1333]], "relaxed_in": "r²SCAN", "before_relaxation": {"source": "a calculated one from the Alexandria database", "space_group": "I4/mmm", "cell": {"a": 3.87, "c": 15.554}, "sites": [["Ti", "2a", 0, 0, 0], ["Mn", "4e", 0, 0, 0.244], ["Ga", "2b", 0, 0, 0.5], ["Ga", "8g", 0, 0.5, 0.1357]]}}, "notes_on_the_results": {"notes": ["The relaxed crystal is itself among the listed phases, one from Alexandria."]}, "run_times": {"relaxation_and_ground_state": ["The learned potential PET-OMat, first guess at the structure, which DFT may not use (8 atoms): 10 s on 4 vCPUs (AMD EPYC).", "r²SCAN single point, 10 runs (spin-polarised): from 4 s (8 atoms, 72 k-points) to 41 s (8 atoms, 784 k-points) on 4 vCPUs, summing to 2.7 min.", "r²SCAN single point, 7 runs (spin-polarised): from 9 s (16 atoms, 200 k-points, light settings) to 34 s (32 atoms, 128 k-points, light settings) on 16 vCPUs (AMD EPYC), summing to 2.0 min.", "r²SCAN relaxation, 3 runs (spin-polarised): from 9 s (8 atoms, 400 k-points, 7 steps) to 21 s (16 atoms, 196 k-points, 5 steps) on 16 vCPUs (AMD EPYC), summing to 48 s.", "r²SCAN single point with band energies (8 atoms, 784 k-points, bands at 172 k-points, spin-polarised): 17 s on 16 vCPUs (AMD EPYC).", "Together these used 62 vCPU-minutes."]}}